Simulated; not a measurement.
{"formula": "Na2UNpO6", "space_group": "P2_1/c", "property": "Bader charges", "method": {"name": "r²SCAN+U (U = 1 eV on uranium and 1 eV on Np), with Bader's analysis of the density", "program": "our DFT code", "known_error": "In our tests on over 100 crystals, our DFT code's and VASP's mean charges of an element differed by 0.01 e in the median, and by about 0.3 e at most, in perchlorates, where our DFT code's match a calculation with all the electrons."}, "notes": ["A Bader charge is not an oxidation state: in a salt it's usually smaller, and in an alloy it also counts how the atoms share the space.", "Our own script averages the atoms' charges, and gives any maximum of the density on a bond between two like atoms of a non-metal or metalloid to those atoms.", "The values leave out spin–orbit coupling.", "The remaining notes are on the crystal's structure and ground state.", "The ground state's moments on uranium and neptunium are the spins alone, without the orbital moments that spin–orbit coupling brings. The real moments on uranium and neptunium, and their order, may be quite different, or they may vanish.", "In our tests on UO₂, CeO₂ and CeF₃, the gap in r²SCAN+U was about 1 to 3 eV too narrow (against the measured gaps in Chen and Kaltsoyannis, J. Phys. Chem. C 126, 11426, 2022; Lukens et al., Chemical Science, 2023; and Itoh et al., Journal of Luminescence, 2009).", "With spin–orbit coupling a gap in r²SCAN+U is usually too narrow, so it needn't be nearer the real one than the gap without.", "r²SCAN+U can choose the wrong magnetic order, or give one to a crystal that really has none."], "caution": "The crystal's structure or ground state is in some doubt; see the notes after the results.", "values": {"mean_charges_e": {"Na": 0.89, "U": 2.83, "Np": 2.72, "O": -1.22}, "mean_basin_volumes_Å3": {"Na": 8.6, "U": 15.6, "Np": 15.3, "O": 15.4}}, "structure": {"cell": {"a": 5.767, "b": 5.872, "c": 10.024, "beta": 124.09}, "sites": [["Na", "4e", 0.2597, 0.0365, 0.7529], ["U", "2a", 0, 0, 0], ["Np", "2d", 0.5, 0, 0.5], ["O", "4e", 0.1382, 0.0386, 0.2389], ["O", "4e", 0.2571, 0.6947, 0.0563], ["O", "4e", 0.3623, 0.2073, 0.051]], "relaxed_in": "r²SCAN+U (U = 1 eV on uranium and 1 eV on Np)", "starting_structure": "a calculated one from the Alexandria database"}, "ground_state": {"method": "r²SCAN+U", "program": "our DFT code", "energy_above_hull_meV_per_atom": 55, "magnetic_order": "antiferromagnetic", "kind_of_order_is_decided_in_this_method": false}, "notes_on_the_results": {"notes": ["The remaining notes are on the crystal's structure and ground state.", "The magnetic order is undecided, since the lowest states are too close to rank with confidence."]}, "run_times": {"this_property": ["Our DFT code, r²SCAN+U single point with Bader charges (20 atoms, 150 k-points, spin-polarised): 2.5 min on 16 vCPUs (Intel Xeon)."]}}